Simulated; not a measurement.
{"formula": "CaCo2SbN", "space_group": "Cmcm", "property": "orbital make-up of the electronic states", "method": {"name": "r²SCAN, with Löwdin's projections of the states", "program": "our DFT code", "known_error": "In our tests on 61 crystals, our DFT code and VASP agreed within 0.05 eV on a centre and 1 point on a share nine times in ten, but another choice of orbitals often changes a share by 10 to 60% of itself, and typically moves a centre by 0.1 eV, or by 0.3 for an early metal's d and 0.7 for a metal's p."}, "notes": ["Our DFT code projects the states on free atoms' orbitals, made orthogonal by Löwdin's method, and our own script averages over energy, so counts and shares are approximate.", "A shell's centre is the mean energy of the middle 80% of its filled states, over all its element's atoms, and its marks are the means around their 10% and 90% points. Its count includes its share of the bonds, so a formally empty shell has one too.", "What a shell has below the lowest energy that is counted, as in the 2s bands of N, O and F, is left out, so its count can be short.", "Energies are from the Fermi level, and states are counted down to −12 eV, or −17 for Sb 5s. A shell may have gaps between its marks, so its centre is a mean and needn't be a level. Weight in a distant band can pull a mark far out, and the centre too.", "Densities of states are of both spins, and are converged to about 5%, except beside narrow peaks and in dips. Those at the Fermi level are averaged over about 0.1 eV, so beside a steep edge they take in its tail.", "The rest of the states lies in shells that aren't named, such as most elements' outer s, or in no orbital, as between the atoms. Most metals' empty p shells aren't projected on, so their neighbours' counts and shares take in part of that weight.", "The empty d shell of Ca is projected on for the shares, and not for the counts.", "The d shell of Ca is wide enough to take in part of the neighbours' states, so its weight at the Fermi level can be too high.", "These states are calculated without spin–orbit coupling, which would split Sb 5p.", "The remaining notes are on the crystal's structure and ground state.", "r²SCAN can give a metal moments that are too large, or that the real one lacks, and can choose the wrong order.", "r²SCAN puts the magnetic metals Cr, Fe and Co too low in energy beside many of their compounds, so this crystal's energy above the hull may be too high."], "values": {"filled_shells": {"Co 3d": {"electrons_per_atom": 7.8, "centre_eV": -2.26, "lower_mark_eV": -5.0, "upper_mark_eV": -0.7}, "Sb 5s": {"electrons_per_atom": 1.6, "centre_eV": -10.44, "lower_mark_eV": -11.4, "upper_mark_eV": -6.9}, "Sb 5p": {"electrons_per_atom": 3.9, "centre_eV": -3.9, "lower_mark_eV": -5.8, "upper_mark_eV": -1.3}, "N 2p": {"electrons_per_atom": 4.4, "centre_eV": -4.82, "lower_mark_eV": -6.3, "upper_mark_eV": -1.7}}, "states_at_the_fermi_level_per_eV_per_atom": 0.23, "mean_states_per_eV_per_atom_in_ranges_from_the_fermi_level": {"−1.5 to 0 eV": 0.85, "−0.3 to 0 eV": 0.48, "0 to 0.3 eV": 0.18, "0 to 1.5 eV": 0.6}, "shares_at_the_fermi_level_percent": {"Co 3d": 66, "N 2p": 13, "Sb 5p": 9, "Ca 3d": 5, "the rest": 6}, "states_at_the_fermi_level_per_eV_per_atom_of_its_element": {"Ca 3d": 0.06, "Co 3d": 0.38, "Sb 5s": 0.004, "Sb 5p": 0.11, "N 2p": 0.16}}, "structure": {"cell": {"a": 3.869, "b": 11.712, "c": 6.872}, "sites": [["Ca", "4c", 0, 0.4615, 0.25], ["Co", "8f", 0, 0.1437, 0.0587], ["Sb", "4c", 0, 0.7349, 0.25], ["N", "4a", 0, 0, 0]], "relaxed_in": "r²SCAN", "starting_structure": "a calculated one from the Alexandria database"}, "ground_state": {"method": "r²SCAN", "program": "our DFT code", "energy_above_hull_meV_per_atom": 36, "magnetic_order": "antiferromagnetic"}, "notes_on_the_results": {"notes": ["Within 1.5 eV of the Fermi level the density of states, per eV and atom and averaged over about 0.1 eV, is highest (1.39) at −1.30 eV. It stays above half of that from −2.68 to −1.12 eV, which reaches beyond those 1.5 eV. Within 1.5 eV of the Fermi level it is lowest (0.16) at +0.10 eV."]}, "run_times": {"this_property": ["Our DFT code, r²SCAN single point with density of states, 2 runs (10 atoms, 500 k-points, 3,240-point k-mesh for the density of states, spin-polarised): 2.7 to 2.8 min each on 16 vCPUs (AMD EPYC).", "Of these, the runs added for the analysis of the shells (methods run: r²SCAN) used 44 vCPU-minutes.", "Of these, the runs added for the analysis of the Fermi level (methods run: r²SCAN) used 45 vCPU-minutes.", "A calculation may also rest on runs that weren't added for it."]}}